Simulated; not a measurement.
{"material": "amorphous Zr₇₆Al₂₄ oxide", "family": "amorphous high-κ oxides", "design": {"base": "Zr", "second": "Al", "second_percent": 24, "third": null, "third_percent": 0, "fourth": null, "fourth_percent": 0, "nitrogen": 0}, "nominal_atomic_percent": {"Al": 8.33, "O": 65.28, "Zr": 26.39}, "method": "The learned potential PET-MAD-S 1.6 cooled 6 melts of about 98 atoms (starting temperature 3400 to 4100 K) at 76 to 240 K/ps, with its pressure corrected to DFT's, to 45% of their starting temperature, and then to 300 K in a few ps. r²SCAN+rVV10 then relaxed each glass's atoms and volume at 0 K. Springs kept the hot anions from pairing. So fast a quench leaves more disorder than a real glass has, and the composition may really crystallise or unmix. VASP then calculated the cells in r²SCAN+rVV10 at one k-point, without spin. A cell counts as relaxed if no force is over 0.15 eV/Å. A learned potential proposes how the ions follow a strain or a field, and directions in which it slides are pinned. That can leave one cell's modulus a fifth too high. The moduli are Voigt's averages, an upper bound. Neighbours are counted within 1.32 times the cation's usual distance to its three nearest anions, and their means are over the cations. The mean bond length averages each kind of bond's median. The formation energy is from the elements' crystals and molecules, whose runs had their own cutoff and k-meshes, with no correction. The electrons' responses are plain r²SCAN's. The spectrum is of independent electrons on a finer mesh, with the empty bands raised by HSE06's shift. Tauc's line is fitted where α is 30,000 to 200,000 per cm, and no gap is given where it ends well below the cells' lowest transitions. The index is at 633 nm, from ε∞ in a finite field, with that spectrum's dispersion.", "check_against_measurements": {"summary": "Against measurements on dense films and bulk glasses of oxides and oxynitrides, this method's mean error, and its root-mean-square error in a change, were: density 1% low and 5% (45 cases); Young's modulus 18% low and 21% (29 cases); index 1% high and 3% (34 cases); dielectric constant κ 3% low and 37% (76 cases); Tauc gap 13% low and 23% (31 cases, and 1 with no value). Over amorphous materials of all sorts, they were 1% high and 2% for 50 bond lengths, and 1% high and 13% for 53 coordination numbers. No formation energy or thermal conductivity was compared.", "properties": {"density": {"bar": "met", "least_change_taken_as_resolved": "12%"}, "Young's modulus": {"bar": "missed, with an error in a change of 21% (23% among films), against a bar of 11% and 64% for predicting no change", "least_change_taken_as_resolved": "26%"}, "refractive index": {"bar": "missed, with an error in a change of 4.1% among films, against a bar of 3.5% and 19% for predicting no change", "least_change_taken_as_resolved": "7%"}, "dielectric constant κ": {"bar": "missed, with an error in a change of 37% (45% among films), against a bar of 15% and 90% for predicting no change", "least_change_taken_as_resolved": "57%"}, "Tauc gap": {"bar": "missed, with an error in a change of 23%, against a bar of 9% and 39% for predicting no change", "least_change_taken_as_resolved": "26%"}, "mean bond length": {"bar": "missed, with an error in a change of 2.7% among films, against a bar of 2% and 22% for predicting no change", "least_change_taken_as_resolved": "4%"}, "mean coordination number": {"bar": "missed, with an error in a change of 13% (15% among films), against a bar of 10% and 69% for predicting no change", "least_change_taken_as_resolved": "17%"}}}, "known_limit": "In the comparison with measurements, five of nine films with much La or Zr had a calculated κ of 1.6 to 1.8 times the measured one, though two of LaLuO₃ had a third too little. So a rise in κ that comes from adding either may not be real.", "density_g_per_cm3": {"mean": 5.037, "standard_error": 0.048, "cells": 6}, "youngs_modulus_gpa": {"mean": 133.44, "standard_error": 6.348, "cells": 6}, "refractive_index": {"mean": 2.103, "standard_error": 0.004, "cells": 4}, "static_dielectric_constant": {"mean": 20.441, "standard_error": 0.446, "cells": 4}, "tauc_gap_ev": {"mean": 5.134, "standard_error": 0.069, "cells": 4}, "mean_coordination": {"mean": 6.083, "standard_error": 0.041, "cells": 6}, "mean_bond_length_angstrom": {"mean": 2.077, "standard_error": 0.002, "cells": 6}, "formation_energy_ev_per_atom": {"mean": -3.556, "standard_error": 0.008, "cells": 6}, "reuss_lower_bound_on_youngs_modulus_gpa": 109.341, "neighbours": {"Al": {"O": {"number": 4.646, "median_distance_angstrom": 1.81}}, "O": {"Al": {"number": 0.581, "median_distance_angstrom": 1.81}, "Zr": {"number": 2.651, "median_distance_angstrom": 2.135}}, "Zr": {"O": {"number": 6.526, "median_distance_angstrom": 2.135}}}, "spectrum": {"note": "Near and below the gap it includes the defect states that so fast a quench leaves.", "photon_energy_ev": [4.1, 4.6, 5.1, 5.6, 6.1, 6.6, 7.1, 7.6, 8.1], "epsilon_2": [0.0, 0.004, 0.045, 0.358, 1.349, 2.926, 4.286, 5.052, 5.233]}, "notes_on_the_results": {"remarks": ["1 of the 6 melts showed Bragg peaks at first, and ended amorphous only when cooled again, faster.", "HSE06's highest filled and lowest empty levels at Γ, which may be a defect's, lie 4.55, 5.07, 5.12, 4.98 eV apart in the cells. It puts the six levels on each side of the gap 1.14 eV further apart, on average, than r²SCAN does.", "Tauc's line is fitted to the cells' mean r²SCAN spectrum of independent electrons, raised by that much, where α is 30,000 to 200,000 cm⁻¹. α first reaches 10,000 cm⁻¹ at 5.30 eV and 100,000 cm⁻¹ at 5.95 eV.", "The cells' own indices are 2.101, 2.114, 2.101, 2.094, and those cells' mean density is 5.098 g/cm³."]}, "run_times": ["melt and quench on the learned potential PET-MAD-S 1.6 (with VASP's single points, to correct its pressure), 6 runs (98 atoms): 3,618 to 10,490 s each on 4 vCPUs (AMD EPYC, Intel Xeon).", "r²SCAN+rVV10 relaxation in VASP, 6 runs (98 atoms): 226 to 1,088 s each on 16 vCPUs (AMD EPYC, Intel Xeon).", "r²SCAN response to a field in VASP, 4 runs (98 atoms): 943 to 1,589 s each on 16 vCPUs (AMD EPYC, Intel Xeon).", "r²SCAN+rVV10 force constants in VASP, 4 runs (98 atoms): 369 to 533 s each on 16 vCPUs (Intel Xeon).", "r²SCAN+rVV10 elastic constants in VASP, 6 runs (98 atoms): 592 to 1,111 s each on 16 vCPUs (AMD EPYC, Intel Xeon).", "HSE06 levels in VASP, 4 runs (98 atoms): 139 to 273 s each on 16 vCPUs (AMD EPYC, Intel Xeon).", "r²SCAN optical spectrum in VASP, 4 runs (98 atoms): 557 to 1,807 s each on 16 vCPUs (AMD EPYC, Intel Xeon)."]}